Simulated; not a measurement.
{"formula": "LaNbO4", "space_group": "C2/c", "property": "point defect", "of": {"defect": "La on Nb's site"}, "method": {"name": "r²SCAN supercell at one k-point, searched from several starting structures in PBEsol, relaxed in VASP, given its energies by single points in our DFT code, corrected for its size, and set against HSE06's band edges", "program": "VASP 6.6.1 for the supercells' structures, with our DFT code for their energies, our DFT code for the band edges and the permittivity, and pydefect 0.10.1 for the correction", "known_error": "This sort of defect wasn't checked systematically, but donors' levels deeper than 0.1 eV were 0.4 eV from measured ones on average, and anion vacancies' 0.6 eV, and localised holes were up to 0.8 eV too deep; formation energies were 0.5 eV off for Schottky and Frenkel pairs, nearly all in halides, and a like calculation of neutral oxygen vacancies was 0.8 eV off. All those tests but the oxygen vacancies' had VASP's energies for the supercells, and not our DFT code's. The cells weren't relaxed again in our DFT code, which would usually change the energies only slightly. A capture's relaxation and emission peak are more sensitive to that."}, "notes": ["Charges from +2 to −2 were calculated, in a supercell of 60 atoms whose images lie 10.3 Å apart. There, at one mean-value k-point, away from Γ, VASP relaxed 17 defect structures with PBEsol, and then, with r²SCAN, the best at each charge that the defect held. A relaxation stops, often at its first step in the second functional, once it is predicted to gain under 4 meV more in the first or 8 meV in the second, and that gain is counted. One that runs out of steps may have up to 50 meV left. The size correction (after Kumagai and Oba) uses a static permittivity of 14 to 41 by axis.", "Where La has a partly filled d or f shell, its levels are less sure, since r²SCAN misplaces such a shell.", "This La has no valence electron left to give once the defect's charge is −2, so at +2 the further holes are on the host's atoms, some of which may have formed a new bond. Only the nearest neighbours are listed, so longer bonds may be left out. In such a compound of Nb, HSE06's gap may be too wide as well as too narrow, and the levels' depths err with it. The edges' error also passes into the formation energies of charged states, and of those with a shallow or localised carrier.", "The remaining notes are on the crystal's structure and ground state.", "In a wide-gap oxide of Ti, V, Nb, Ta, Mo or W, the gap in r²SCAN is typically 0 to 15% below the measured edge of absorption, by our tests."], "caution": "Some of these results are doubtful; see the notes after them.", "values": {"host_band_gap_eV": 5.37, "stable_charges": null, "transition_levels": [{"charges": "+2/-1", "above_valence_band_eV": null, "below_conduction_band_eV": null}, {"charges": "-1/-2", "above_valence_band_eV": null, "below_conduction_band_eV": null}], "formation_energy_with_fermi_level_at_valence_band_top_eV": {"+2": null, "+1": null, "0": null, "-1": 4.54, "-2": 5.89}, "formation_energy_with_fermi_level_in_mid_gap_eV": 0.53, "growth_for_these_energies": {"favours_the_defect": "most", "chemical_potentials_from_elements_at_0_K_eV": {"La": -7.75, "Nb": -8.39}, "in_equilibrium_with": ["O₂ gas at 1000 K and 1 bar", "solid La₃NbO₇ from the Materials Project"]}, "opposite_growth": {"chemical_potentials_from_elements_at_0_K_eV": {"La": -4.78, "Nb": -0.99}, "in_equilibrium_with": ["solid NbO₂ from the Materials Project"], "adds_to_formation_energy_eV": 4.43}, "unpaired_electrons": {"+2": null, "-1": 1, "-2": 0}, "capture_of_a_carrier": {"charge_before": -1, "captures": "electron", "zero_phonon_line_eV": 4.02, "relaxation_energy_eV": 1.47, "mean_phonon_energy_meV": 59, "huang_rhys_factor": 24.9, "classical_barrier_to_nonradiative_capture_eV": 1.1, "emission_peak_if_radiative_eV": 2.55, "emission_width_at_300_K_eV": 0.77}}, "structure": {"cell": {"a": 7.401, "b": 11.563, "c": 5.241, "beta": 131.53}, "sites": [["La", "4e", 0, 0.1287, 0.25], ["Nb", "4e", 0, 0.6069, 0.25], ["O", "8f", 0.1497, 0.2949, 0.6602], ["O", "8f", 0.2386, 0.4665, 0.179]], "relaxed_in": "r²SCAN", "starting_structure": "a measured one from the Crystallography Open Database"}, "ground_state": {"method": "r²SCAN", "program": "our DFT code", "energy_above_hull_meV_per_atom": 0, "magnetic_order": "none"}, "notes_on_the_results": {"notes": ["Aligned by the mean electrostatic potential, HSE06's valence-band top lies 0.69 eV below r²SCAN's, and its conduction-band bottom 0.39 eV above r²SCAN's, whose gap is 4.29 eV with the supercell's settings. Unless it is said below, a deep level stays put while those edges move, so its depth changes by that edge's shift.", "The formation energies and levels are from single points in our DFT code with r²SCAN, at the same k-point, on the structures that VASP relaxed: the perfect cell's and the defect's at charges of +2, +1, 0, −1 and −2, and also as the trapped hole distorts it. The elements' energies are our DFT code's too, as the chemical potentials are. The structures, the spins, the orbitals that decide which states count and the relaxation that follows a capture are VASP's. So are r²SCAN's own gap and band edges above, and the energy by which the perfect crystal traps a carrier, which therefore compares only roughly with the energies here.", "The level (+2/−1) isn't settled, since if the localised hole comes out too deep, it comes out too near the valence band. At the level (−1/−2) the hole is localised on a pair of O that were 2.56 Å apart. Its energy is taken from the orbital that it empties, in the distorted cell with that orbital filled, since r²SCAN would spread it out, and moves with the valence-band top from r²SCAN to HSE06.", "At a charge of −2, it has 7 O at 2.29 to 2.79 Å, where Nb had 6 O at 1.85 to 2.60 Å. At a charge of +2, it has 6 O at 2.21 to 2.47 Å, where Nb had 6 O at 1.85 to 2.60 Å, and one O atom has moved 2.1 Å off its site. At a charge of −1 the defect has the localised hole. It is shared by two O, which close from 2.56 to 2.18 Å and hold 40% of its orbital each.", "At a charge of 0 it or the atoms near it can rearrange, but the best such structure that was found didn't come out stable: it has 6 O at 2.19 to 2.63 Å, where Nb had 6 O at 1.85 to 2.60 Å, and one O atom has moved 2.3 Å off its site.", "At a charge of −1 the defect can capture an electron from the conduction-band bottom, which frees 4.02 eV. The atoms then move, by 3.7 amu^½ Å in mass-weighted distance, and give 1.47 eV to phonons, so the emission peaks at 2.55 eV. Of that relaxation, 0.39 eV is the correction for the cell's size, mostly for the ions' polarisation beyond it. The motion and its forces are only those within the cell. By the forces that set off that motion, the phonons' mean energy is 59 meV, and so the Huang–Rhys factor is 25. That makes the band 0.69 eV wide at half its height in the cold, and 0.77 eV at 300 K. The two states' parabolas cross 1.1 eV up, which is the classical barrier to capture without light. Any error in HSE06's gap passes into these energies. Stiff modes rule the phonons' mean energy, so the Huang–Rhys factor is a lower bound. The electron is taken from its band's edge, though by this method it first traps itself in this crystal, by 0.70 eV, which would lower the zero-phonon line by as much. In our tests in GaN, this method's emission peaks were 0.15 to 0.9 eV too low.", "By this method a hole also traps itself in the perfect crystal, by 0.47 eV, so no more than the rest of its depth binds it to the defect.", "O₂ is taken as no richer than at 1000 K and 1 bar, and all else is at 0 K. With the Fermi level near enough to the conduction-band bottom its energy is below zero, so it would form until it had pushed the Fermi level back.", "With two or more holes, this defect may have a lower structure than the search found, since two O atoms can then bond, and not every pair was tried. So the values that this is likeliest to change aren't given, and the others are for the structures that were found."]}, "run_times": {"this_property": ["Our DFT code, r²SCAN single point, 8 runs: from 9 s (12 atoms, 60 k-points) to 68 s (60 atoms, 1 k-point, spin-polarised, charged cell) on 4 vCPUs, summing to 5.3 min.", "Our DFT code, HSE06 single point with band energies (12 atoms, 32 k-points, bands at 6 k-points): 83 s on 16 vCPUs (AMD EPYC).", "Our DFT code, r²SCAN single point with band energies, 2 runs (12 atoms, 128 k-points): 12 s (bands at 4 k-points) and 19 s (bands at 15 k-points) on 4 vCPUs.", "Our DFT code, r²SCAN DFPT Γ-point phonons, permittivity and Born charges with their ground state (12 atoms, 60 k-points, further k-points of its own for the field's response): 13 s on 16 vCPUs (AMD EPYC).", "Our DFT code, r²SCAN DFPT Γ-point phonons with their ground state (12 atoms, 224 k-points): 48 s on 16 vCPUs (Intel Xeon).", "pydefect, finite-size charge corrections, 26 runs: 2 to 4 s each on 4 vCPUs, summing to 63 s.", "Its runs, timed or not, include those on the perfect crystal, and any on an element, but not those behind its hull of competing phases."]}}